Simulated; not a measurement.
{"formula": "ZrNbMo", "space_group": "I4mm", "property": "relaxed structure and formation energy", "method": {"name": "r²SCAN", "program": "dft", "known_error": "On alloys and other crystals with few anions or none in our tests, it missed measured formation enthalpies by 0.05 eV per atom and volumes by 1.5% on average. Its competing phases and elements may have used any of our builds. Put on one zero, their energies agreed within 0.13 meV per atom in nine of ten, but about one magnetic run in fifty ended in another state."}, "notes": ["A learned potential took the relaxation's first steps, and DFT finished it. No distortion of lower symmetry was looked for, except any that an order of spins or orbitals brings, so the crystal may be unstable against one.", "The hull is built from a list of measured and predicted phases of these elements, in the same method. Most of those were relaxed by a learned potential and then loosely by DFT, which in a few left the potential's cell as it was.", "In our tests the cohesive energies of 22 transition metals missed by 0.4 eV per atom on average, and a compound carries its elements' errors in proportion.", "The states at the Fermi level are averaged over about 0.1 eV.", "The formation energy is relative to ω-Zr (lower in r²SCAN than its usual form), bcc Nb and bcc Mo."], "values": {"formation_energy_eV_per_atom": -0.021, "energy_above_hull_meV_per_atom": 67, "cohesive_energy_eV_per_atom": 5.94, "band_gap_eV": 0.0, "states_at_fermi_level_per_eV_per_atom": 1.18, "unenhanced_sommerfeld_coefficient_mJ_per_K2_per_mol_of_atoms": 2.78, "density_g_per_cm3": 8.32, "volume_Å3_per_atom": 18.63, "magnetic_order": "none", "dimensions_of_bonding": 3, "is_polar": true, "nearest_neighbours_Å": {"Nb–Mo": 2.72, "Zr–Mo": 2.92}, "neighbours": {"Zr": "5 Mo (4 at 2.92 and 1 at 3.38 Å), 5 Nb (4 at 3.05 and 1 at 3.17 Å) and 4 Zr at 3.30 Å", "Nb": "4 Mo at 2.72 Å, 5 Zr (4 at 3.05 and 1 at 3.17 Å) and 4 Nb at 3.30 Å", "Mo": "4 Nb at 2.72 Å, 5 Zr (4 at 2.92 and 1 at 3.38 Å) and 4 Mo at 3.30 Å"}, "lowest_mixture_of_other_formulas": [{"formula": "Nb5Mo4", "space_group": "P-3m1", "share_of_atoms": 0.6, "formation_energy_eV_per_atom": -0.125, "structure_is_by_analogy": true}, {"formula": "Zr", "share_of_atoms": 0.3}, {"formula": "ZrMo2", "space_group": "Fd-3m", "share_of_atoms": 0.1, "formation_energy_eV_per_atom": -0.13, "structure_is_from": "the Materials Project"}], "energy_above_that_mixture_meV_per_atom": 67}, "structure": {"cell": {"a": 3.297, "c": 10.287}, "sites": [["Zr", "2a", 0, 0, 0], ["Nb", "2a", 0, 0, 0.3081], ["Mo", "2a", 0, 0, 0.6717]], "relaxed_in": "r²SCAN", "before_relaxation": {"source": "a calculated one from the Alexandria database", "space_group": "I4mm", "cell": {"a": 3.304, "c": 10.334}, "sites": [["Zr", "2a", 0, 0, 0], ["Nb", "2a", 0, 0, 0.3095], ["Mo", "2a", 0, 0, 0.6715]]}}, "notes_on_the_results": {"notes": ["Another structure of this formula, one built by analogy with a form of ZrVMo, in space group Imma, lies 51 meV per atom below the crystal. That structure has a formation energy of −0.072 eV per atom and 19.2 Å³ per atom, and is listed with 6 atoms in its primitive cell. On its own mesh of k-points, that structure's gap is zero in r²SCAN.", "No lower state came from starting with parallel or opposed spins."]}, "run_times": {"relaxation_and_ground_state": ["The learned potential PET-MAD, first guess at the structure, which DFT may not use (3 atoms): 11 s on 4 vCPUs (Intel Xeon).", "r²SCAN single point, 13 runs: from 4 s (3 atoms, 576 k-points, light settings) to 20 s (6 atoms, 288 k-points, spin-polarised, light settings) on 4 vCPUs (AMD EPYC), summing to 1.9 min.", "r²SCAN relaxation (3 atoms, 800 k-points, 6 steps): 10 s on 4 vCPUs (AMD EPYC).", "r²SCAN relaxation (3 atoms, 4,000 k-points, 6 steps): 7 s on 16 vCPUs (AMD EPYC).", "r²SCAN single point with band energies (3 atoms, 800 k-points, bands at 348 k-points): 10 s on 4 vCPUs (AMD EPYC).", "Together these used 12 vCPU-minutes."]}}